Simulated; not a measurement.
{"formula": "Sc4ZrSb5", "space_group": "Immm", "property": "plasma frequency and Fermi velocity", "method": {"name": "r²SCAN+rVV10", "program": "The DFT code and BoltzTraP2 26.3.1", "known_error": "In our tests on 28 metals, its plasma frequencies missed the measured ones by 13% in the median and were mostly too high, most of all in the magnets Fe and FeSn, at 1.7 and 2.6 times the measured."}, "notes": ["BoltzTraP2 interpolated the bands from 410 irreducible k-points. The sums over the Fermi surface are at 300 K, without spin–orbit coupling. The plasma frequency is Drude's, unscreened. All electrons are taken to have one mean free path λ, which isn't calculated. Correlations that make electrons heavier are left out."], "structure": {"cell": {"a": 4.13, "b": 5.841, "c": 20.702}, "sites": [["Sc", "4i", 0, 0, 0.2001], ["Sc", "4i", 0, 0, 0.3996], ["Zr", "2a", 0, 0, 0], ["Sb", "2d", 0.5, 0, 0.5], ["Sb", "4j", 0.5, 0, 0.1004], ["Sb", "4j", 0.5, 0, 0.3002]], "relaxed_in": "r²SCAN+rVV10", "starting_structure": "a calculated one from the Alexandria database"}, "values": {"plasma_frequency_eV": 2.98, "rms_fermi_velocity_1e5_m_per_s": 5.83, "resistivity_times_mean_free_path_1e-16_ohm_m2": 33.3, "lowest_plasma_frequency_eV": 2.36, "highest_plasma_frequency_eV": 3.36, "resistivity_times_mean_free_path_along_best_axis_1e-16_ohm_m2": 26.9, "resistivity_times_mean_free_path_along_worst_axis_1e-16_ohm_m2": 52.6}, "ground_state": {"method": "r²SCAN+rVV10", "program": "dft", "energy_above_hull_meV_per_atom": 12, "magnetic_order": "none"}, "notes_on_the_results": {"notes": ["The plasma frequency is 3.36 eV along b, 3.13 along a and 2.36 along c, with a root mean square of 2.98. On their own k-mesh, these sums have 0.25 states per eV and atom at the Fermi level.", "The resistivity times λ is 26.9 × 10⁻¹⁶ Ω m² along b, 29.4 along a and 52.6 along c, with a harmonic mean of 33.3."]}, "run_times": {"this_property": ["r²SCAN+rVV10 single point with band energies, 5 runs (10 atoms, 240 k-points): from 8 s (bands at 166 k-points) to 20 s (bands at 320 k-points) on 16 vCPUs (AMD EPYC), summing to 75 s.", "BoltzTraP2, band interpolation and Boltzmann transport, 3 runs (10 atoms, 7 bands): from 5 s (410 irreducible k-points) to 6 s (166 irreducible k-points) on 4 vCPUs (AMD EPYC), summing to 17 s.", "Together these used 21 vCPU-minutes."]}}